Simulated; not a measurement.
{"formula": "Ba2V4Te3O18", "space_group": "C2/c", "property": "relaxed structure and ground state", "method": {"name": "vdW-DF3-opt2", "program": "VASP 6.6.1", "in_general": "The crystal is relaxed with density functional theory in VASP, a plane-wave PAW code, using vdW-DF3-opt2, a nonlocal van der Waals functional, with spin. DFT starts from a learned potential's guess (PET-MAD or PET-OMat) where that lies near the starting structure, and from the starting structure too where the guess goes far. A few collinear magnetic orders are tried wherever a moment survives, and the relaxation keeps the starting symmetry unless such an order lowers it. All this is at 0 K, for perfectly ordered crystals, without zero-point energy, spin–orbit coupling or a Hubbard U. VASP gives the energies, forces and stresses, and our own optimiser moves the atoms and the cell, with the stress corrected for the finite cutoff."}, "structure": {"cell": {"a": 19.918, "b": 5.547, "c": 14.729, "beta": 98.97}, "sites": [["Ba", "8f", 0.1638, 0.0648, 0.292], ["V", "8f", 0.0168, 0.1025, 0.101], ["V", "8f", 0.2251, 0.0145, 0.0859], ["Te", "4e", 0, 0.6183, 0.25], ["Te", "8f", 0.1109, 0.416, 0.9688], ["O", "8f", 0.0254, 0.1892, 0.9824], ["O", "8f", 0.0445, 0.1474, 0.6843], ["O", "8f", 0.0561, 0.2198, 0.3771], ["O", "8f", 0.0776, 0.2908, 0.1506], ["O", "8f", 0.0924, 0.3251, 0.842], ["O", "8f", 0.1677, 0.127, 0.9858], ["O", "8f", 0.1909, 0.2035, 0.6392], ["O", "8f", 0.1954, 0.4027, 0.4373], ["O", "8f", 0.2376, 0.2383, 0.1616]], "relaxed_in": "vdW-DF3-opt2", "starting_structure": "a measured one from the Crystallography Open Database", "before_relaxation": {"space_group": "C2/c", "cell": {"a": 19.81, "b": 5.619, "c": 14.817, "beta": 98.87}, "sites": [["Ba", "8f", 0.164, 0.0646, 0.2953], ["V", "8f", 0.0176, 0.0934, 0.1012], ["V", "8f", 0.2258, 0.0166, 0.0868], ["Te", "4e", 0, 0.6253, 0.25], ["Te", "8f", 0.1101, 0.3997, 0.9691], ["O", "8f", 0.0253, 0.1855, 0.9816], ["O", "8f", 0.0456, 0.155, 0.6861], ["O", "8f", 0.0528, 0.2106, 0.3734], ["O", "8f", 0.0802, 0.2718, 0.1486], ["O", "8f", 0.0906, 0.3262, 0.8438], ["O", "8f", 0.1667, 0.1241, 0.9864], ["O", "8f", 0.1944, 0.2002, 0.6409], ["O", "8f", 0.1944, 0.4144, 0.4371], ["O", "8f", 0.237, 0.2387, 0.1606]]}}, "values": {"volume_Å3_per_atom": 14.88, "density_g_per_cm3": 4.75, "formation_energy_eV_per_atom": -2.257, "band_gap_eV": 2.77, "least_direct_gap_eV": 2.82, "magnetic_order": "none"}, "measured": ["Measured at an unlisted temperature: a = 19.810 Å, b = 5.619 Å, c = 14.817 Å and β = 98.87° (Liang et al., Journal of Solid State Chemistry, 2017; COD 1560485). The relaxed volume is 1.4% smaller. In the measured cell, the relaxed fractional coordinates put every atom within 0.13 Å of its measured place."], "notes_on_the_results": {"notes": ["Relaxed Ba₂V₄Te₃O₁₈: space group C2/c, 54 atoms in the primitive cell, 14.88 Å³ per atom, 4.75 g/cm³", "Neighbours: Ba has 10 O at 2.68 to 3.18 Å [1 more O at 3.79 Å]. V1 has 5 O (4 at 1.67 to 1.88 and 1 at 2.12 Å) [VO₅ square pyramid]. V2 has 4 O at 1.65 to 1.83 Å [VO₄ tetrahedron, uneven bonds, angles 105 to 115°]. Te1 and Te2 have 4 O at 1.91 to 2.15 Å. O1 has 2 V at 1.84 and 2.12 Å and 1 Te at 2.15 Å. O2, O6 and O8 have 1 V at 1.78 to 1.88 Å, 1 Te at 1.92 to 2.07 Å (V–O–Te 131 to 136°) and 1 Ba at 2.84 to 3.04 Å. O3 and O4 have 1 V at 1.67 to 1.68 Å and 1 Ba at 2.78 Å. O5 has 2 Te at 1.91 and 2.13 Å (127° apart) and 1 Ba at 2.75 Å. O7 has 1 V at 1.65 Å and 2 Ba at 2.82 and 3.18 Å. O9 has 1 V at 1.66 Å and 2 Ba at 2.68 and 2.77 Å. The shortest V–V distance is 3.16 Å and Ba–V 3.46 Å.", "DFT ends in this structure both from the starting structure and from a learned potential's guess.", "Formation energy: −2.257 eV per atom, from bcc Ba (space group Im-3m), bcc V (space group Im-3m), trigonal Te (space group P3_121) and O₂ molecules.", "Magnetism: no moments survive from a start with parallel spins.", "Band gap (vdW-DF3-opt2): 2.77 eV, indirect, from the zone-boundary point k = (0.5, 0.5, 0) to Γ. The least direct gap is 2.82 eV, at a point near k = (0.34, 0.24, 0.07). Here k is in the reciprocal axes of the conventional cell."]}, "run_times": {"this_calculation": ["The learned potential PET-OMat, first guess at the structure, which DFT may not use (54 atoms): 11 s on 4 vCPUs (Intel Xeon).", "VASP, vdW-DF3-opt2 single point, 3 runs (54 atoms): from 14 min to 75 min (both of those: 10 k-points, spin-polarised, light settings) on 32 vCPUs, summing to 1.8 h.", "The learned potential PET-OMat, finite-difference Hessian to precondition DFT's relaxation, 2 runs (54 atoms): 15 to 17 s each on 4 vCPUs.", "VASP, vdW-DF3-opt2 relaxation, 2 runs (54 atoms): 31 min (9 k-points, 6 steps) and 2.7 h (10 k-points, 7 steps) on 32 vCPUs (Intel Xeon).", "VASP, vdW-DF3-opt2 single point with band energies (54 atoms, 15 k-points, bands at 99 k-points): 74 min on 32 vCPUs (Intel Xeon).", "Together these used 200 vCPU-hours."]}}